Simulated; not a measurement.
{"formula": "Na2SrOsO5", "space_group": "Immm", "property": "magnetic ground state among collinear orders", "method": {"name": "r²SCAN", "program": "dft", "known_error": "On insulators without a U in our tests, it told rightly whether a magnet has a net moment or is an antiferromagnet in 124 of 135, missed measured ordered moments by 0.4 μB on average, and gave an order to 9 of 22 that really have none. Its competing phases and elements may have used any of our builds. Put on one zero, their energies agreed within 0.13 meV per atom in nine of ten, but about one magnetic run in fifty ended in another state."}, "notes": ["The moments are spins alone, and a site's is that within a sphere whose radius is about 0.4 of its atom's shortest bond. That holds only a third to three quarters of a 4d or 5d ion's spin.", "A label such as O2 counts that element's sites, in the structure's order.", "The values with spin–orbit coupling rest on a further run, with no atom moved and the spins started along c. All the others leave it out.", "The ground state's two gaps alone don't show whether spin–orbit coupling has inverted the bands.", "The magnetic orders were compared without spin–orbit coupling, which is strong on Os, and can change which is lowest."], "caution": "Some of these results are doubtful; see the notes after them.", "structure": {"cell": {"a": 3.809, "b": 5.587, "c": 11.167}, "sites": [["Na", "4i", 0, 0, 0.2805], ["Sr", "2b", 0, 0.5, 0.5], ["Os", "2d", 0.5, 0, 0.5], ["O", "2c", 0.5, 0.5, 0], ["O", "8l", 0, 0.2573, 0.1195]], "relaxed_in": "r²SCAN", "starting_structure": "a calculated one from the Alexandria database"}, "values": {"magnetic_order": "antiferromagnetic", "kind_of_order_is_decided_in_this_method": true, "net_moment_μB_per_formula_unit": 0.0, "site_moments_μB": {"Os": [0.74, -0.74], "O2": [0.07, -0.07]}, "with_spin_orbit": {"sizes_of_spin_moments_μB": {"Os": 0.7}}, "without_it_on_the_same_k_points": {"sizes_of_spin_moments_μB": {"Os": 0.73}}, "list_of_orders": [{"order": "the ground state's order (spins opposed in all of the Os–Os pairs at 3.81 Å, all at 5.60 Å and half at 6.53 Å)", "energy_meV_per_magnetic_atom": -91}, {"order": "spins opposed in all of the Os–Os pairs at 3.81 Å, none at 5.60 Å and half at 6.53 Å", "energy_meV_per_magnetic_atom": -87}, {"order": "parallel spins", "energy_meV_per_magnetic_atom": 0}, {"order": "spins opposed in none of the Os–Os pairs at 3.81 Å, none at 5.60 Å and all at 6.53 Å", "energy_meV_per_magnetic_atom": 7.1}]}, "ground_state": {"method": "r²SCAN", "program": "dft", "energy_above_hull_meV_per_atom": 51}, "notes_on_the_results": {"notes": ["By their coarse meshes of k-points, the list's energies can be several meV off.", "Spins are opposed in all of the Os–Os pairs at 3.81 Å. The spins form alternating (110) layers, 3.1 Å apart. The pairs that O bridges at over 140° are Os–O–Os at 3.81 Å (180°), all opposed.", "This is the lowest state found from six collinear starts. The list's distances and energies, per Os, are from rougher runs with fewer k-points, on the structure relaxed from parallel spins. With the two compared states relaxed and with the full k-points, this state lies 90 meV per Os below parallel spins. The list leaves out further states, from +33 up.", "Without a U, the gap in r²SCAN of a compound with moments on an open d shell can be several times too narrow."]}}